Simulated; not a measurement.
{"material": "amorphous Al₀.₇Ta₀.₃O₁.₈ on GaN", "family": "amorphous insulators on GaN and silicon carbide", "design": {"channel": "GaN", "host": "Al", "guest": "Ta", "share": 0.3, "nitrogen": 0}, "what": "one periodic stack of amorphous Al₀.₇Ta₀.₃O₁.₈ and GaN(0001), with two interfaces", "formula": "Al28Ga120Ta12H18N120O81", "method": "Quenched from the melt with the learned potential PET-MAD, and partly relaxed in r²SCAN with the channel's inner planes held. The barriers use this stack's line-up, HSE06 edges for the channel, and dielectric-dependent PBE0 edges for the vibrating glass. The channel is two mirrored halves, whose backs are capped with hydrogen and face each other across a gap.", "check_against_measurements": {"summary": "Barriers for holes were compared with 18 photoemission values from three groups, mostly of simple oxides on GaN. A change of insulator within one group's values was 0.63 eV off, against 1.03 eV for predicting no change, but among the metal oxides alone it was hardly better than predicting no change. Barriers for electrons failed the same check (1.6 eV off, no better than no change), and oxynitrides, the interface's own dipole and the other properties are unchecked.", "properties": {"barrier for holes": {"bar": "missed, with an error in a change of 0.63 eV, where 0.5 was allowed and predicting no change gives 1.03", "least_change_taken_as_resolved": "0.65 eV"}}, "failed": {"barrier for electrons": "an error in a change of 1.63 eV, against a bar of 0.50 and 1.60 for predicting no change"}}, "known_limit": "Against 12 measured cases on GaN and SiC, ten of this method's conduction edges were within about 0.8 eV, as often high as low. MgO's was about 3 eV too low, and that of an oxide of Al and Ti 1.5 eV too high. So a change in the barrier for electrons between insulators was no better than predicting none.", "caveats": ["By our own rule, a cell is partly crystallised if its cations' strongest Bragg peak is over half a perfect crystal's. Glassy ones have 0.15 to 0.4 of it, and some lie between.", "The hybrid's gaps of these glasses can miss those of real films by about 2 eV either way. Silica's is 9.9 eV against a measured 8.9 (Afanas'ev and Stesmans, 2000), and MgO's barriers on GaN are 2.3 eV for holes and 0.1 for electrons, against a measured 1.2 and 2.8 (Supardan and colleagues, 2019)."], "against_photoemission": "This very pair wasn't compared. In the check's Al₂O₃ on GaN, the insulator's conduction edge over the channel's valence edge is 0.13 eV above the median of 3 series of measurements (whose values span 0.8 eV), and the barrier for holes is within 0.1 eV of the median of 2 series of measurements (whose values span 0.8 eV). This design may miss by another amount.", "quench_ps": 13.8, "partly_crystallised": false, "strongest_bragg_peak_of_the_cations": 0.229, "barriers_ev": {"electrons": 1.91, "holes": 1.579}, "r2scan_gap_at_one_k_point_ev": 2.23, "largest_force_left_ev_angstrom": 0.208, "structure_from_learned_potential": {"lattice_angstrom": [[9.567, 5.524, 0.0], [-9.567, 5.524, 0.0], [0.0, 0.0, 45.17]], "sites_fractional": [["Ga", 0.9986, 0.5066, 0.6219], ["Ga", 0.1694, 0.8484, 0.6226], ["Ga", 0.0046, 0.0089, 0.6195], ["Ga", 0.163, 0.3394, 0.6181], ["Ga", 0.3354, 0.6711, 0.614], ["Ga", 0.3346, 0.1751, 0.6225], ["Ga", 0.5022, 0.5011, 0.6222], ["Ga", 0.6686, 0.8331, 0.6235], ["Ga", 0.5022, 0.0037, 0.6217], ["Ga", 0.6689, 0.3415, 0.619], ["Ga", 0.836, 0.6693, 0.6192], ["Ga", 0.8354, 0.1741, 0.6235], ["N", 0.1704, 0.6772, 0.6082], ["N", 0.3374, 0.0088, 0.6079], ["N", 0.1687, 0.174, 0.6061], ["N", 0.3359, 0.5047, 0.6059], ["N", 0.5053, 0.8367, 0.6071], ["N", 0.4975, 0.3353, 0.6064], ["N", 0.6655, 0.667, 0.6071], ["N", 0.8326, 0.0034, 0.6081], ["N", 0.6665, 0.1708, 0.6077], ["N", 0.8375, 0.5058, 0.6047], ["N", 0.0033, 0.8402, 0.606], ["N", 0.9985, 0.342, 0.6063], ["Ga", 0.165, 0.6678, 0.5636], ["Ga", 0.3339, 0.0015, 0.5644], ["Ga", 0.1672, 0.1669, 0.5633], ["Ga", 0.3343, 0.4994, 0.5627], ["Ga", 0.503, 0.8355, 0.5632], ["Ga", 0.4992, 0.3332, 0.5637], ["Ga", 0.6661, 0.6665, 0.5641], ["Ga", 0.833, 0.0006, 0.5645], ["Ga", 0.6673, 0.1674, 0.5643], ["Ga", 0.834, 0.5007, 0.5627], ["Ga", 0.0005, 0.834, 0.5634], ["Ga", 0.9986, 0.3341, 0.5636], ["N", 0.0, 0.5, 0.5495], ["N", 0.1667, 0.8333, 0.5495], ["N", 0.0, 0.0, 0.5495], ["N", 0.1667, 0.3333, 0.5495], ["N", 0.3333, 0.6667, 0.5495], ["N", 0.3333, 0.1667, 0.5495], ["N", 0.5, 0.5, 0.5495], ["N", 0.6667, 0.8333, 0.5495], ["N", 0.5, 0.0, 0.5495], ["N", 0.6667, 0.3333, 0.5495], ["N", 0.8333, 0.6667, 0.5495], ["N", 0.8333, 0.1667, 0.5495], ["Ga", 0.0, 0.5, 0.5062], ["Ga", 0.1667, 0.8333, 0.5062], ["Ga", 0.0, 0.0, 0.5062], ["Ga", 0.1667, 0.3333, 0.5062], ["Ga", 0.3333, 0.6667, 0.5062], ["Ga", 0.3333, 0.1667, 0.5062], ["Ga", 0.5, 0.5, 0.5062], ["Ga", 0.6667, 0.8333, 0.5062], ["Ga", 0.5, 0.0, 0.5062], ["Ga", 0.6667, 0.3333, 0.5062], ["Ga", 0.8333, 0.6667, 0.5062], ["Ga", 0.8333, 0.1667, 0.5062], ["N", 0.1667, 0.6667, 0.492], ["N", 0.3333, 1.0, 0.492], ["N", 0.1667, 0.1667, 0.492], ["N", 0.3333, 0.5, 0.492], ["N", 0.5, 0.8333, 0.492], ["N", 0.5, 0.3333, 0.492], ["N", 0.6667, 0.6667, 0.492], ["N", 0.8333, 1.0, 0.492], ["N", 0.6667, 0.1667, 0.492], ["N", 0.8333, 0.5, 0.492], ["N", 0.0, 0.8333, 0.492], ["N", 1.0, 0.3333, 0.492], ["Ga", 0.1667, 0.6667, 0.4487], ["Ga", 0.3333, 1.0, 0.4487], ["Ga", 0.1667, 0.1667, 0.4487], ["Ga", 0.3333, 0.5, 0.4487], ["Ga", 0.5, 0.8333, 0.4487], ["Ga", 0.5, 0.3333, 0.4487], ["Ga", 0.6667, 0.6667, 0.4487], ["Ga", 0.8333, 1.0, 0.4487], ["Ga", 0.6667, 0.1667, 0.4487], ["Ga", 0.8333, 0.5, 0.4487], ["Ga", 0.0, 0.8333, 0.4487], ["Ga", 1.0, 0.3333, 0.4487], ["N", 0.0, 0.5, 0.4345], ["N", 0.1667, 0.8333, 0.4345], ["N", 0.0, 0.0, 0.4345], ["N", 0.1667, 0.3333, 0.4345], ["N", 0.3333, 0.6667, 0.4345], ["N", 0.3333, 0.1667, 0.4345], ["N", 0.5, 0.5, 0.4345], ["N", 0.6667, 0.8333, 0.4345], ["N", 0.5, 0.0, 0.4345], ["N", 0.6667, 0.3333, 0.4345], ["N", 0.8333, 0.6667, 0.4345], ["N", 0.8333, 0.1667, 0.4345], ["Ga", 0.0, 0.5, 0.3912], ["Ga", 0.1667, 0.8333, 0.3912], ["Ga", 0.0, 0.0, 0.3912], ["Ga", 0.1667, 0.3333, 0.3912], ["Ga", 0.3333, 0.6667, 0.3912], ["Ga", 0.3333, 0.1667, 0.3912], ["Ga", 0.5, 0.5, 0.3912], ["Ga", 0.6667, 0.8333, 0.3912], ["Ga", 0.5, 0.0, 0.3912], ["Ga", 0.6667, 0.3333, 0.3912], ["Ga", 0.8333, 0.6667, 0.3912], ["Ga", 0.8333, 0.1667, 0.3912], ["N", 0.1667, 0.6667, 0.377], ["N", 0.3333, 1.0, 0.377], ["N", 0.1667, 0.1667, 0.377], ["N", 0.3333, 0.5, 0.377], ["N", 0.5, 0.8333, 0.377], ["N", 0.5, 0.3333, 0.377], ["N", 0.6667, 0.6667, 0.377], ["N", 0.8333, 1.0, 0.377], ["N", 0.6667, 0.1667, 0.377], ["N", 0.8333, 0.5, 0.377], ["N", 0.0, 0.8333, 0.377], ["N", 1.0, 0.3333, 0.377], ["H", 0.3333, 1.0, 0.3544], ["H", 0.1667, 0.1667, 0.3544], ["H", 0.3333, 0.5, 0.3544], ["H", 0.5, 0.8333, 0.3544], ["H", 0.6667, 0.6667, 0.3544], ["H", 0.6667, 0.1667, 0.3544], ["H", 0.8333, 0.5, 0.3544], ["H", 0.0, 0.8333, 0.3544], ["H", 1.0, 0.3333, 0.3544], ["Ga", 0.9947, 0.5026, 0.9989], ["Ga", 0.1675, 0.8334, 0.9988], ["Ga", 0.0034, 0.0008, 0.0012], ["Ga", 0.1643, 0.3326, 0.9997], ["Ga", 0.3311, 0.6673, 0.001], ["Ga", 0.3402, 0.1724, 0.001], ["Ga", 0.5014, 0.5026, 0.0007], ["Ga", 0.6658, 0.8348, 0.9987], ["Ga", 0.5097, 0.9989, 0.0], ["Ga", 0.667, 0.3339, 0.0059], ["Ga", 0.8365, 0.6703, 0.0], ["Ga", 0.8329, 0.174, 0.9972], ["N", 0.1623, 0.6669, 0.014], ["N", 0.339, 0.001, 0.0122], ["N", 0.1698, 0.1681, 0.0143], ["N", 0.3315, 0.4983, 0.0138], ["N", 0.5016, 0.8306, 0.0152], ["N", 0.4994, 0.3368, 0.0158], ["N", 0.6688, 0.6697, 0.0137], ["N", 0.8347, 0.005, 0.0119], ["N", 0.6693, 0.1657, 0.0159], ["N", 0.8327, 0.505, 0.0158], ["N", 0.0033, 0.835, 0.0151], ["N", 0.9999, 0.338, 0.0134], ["Ga", 0.1656, 0.6665, 0.0571], ["Ga", 0.3342, 0.9995, 0.0566], ["Ga", 0.167, 0.1671, 0.0575], ["Ga", 0.3328, 0.4995, 0.0571], ["Ga", 0.5007, 0.8329, 0.0577], ["Ga", 0.4992, 0.3339, 0.0585], ["Ga", 0.6674, 0.6673, 0.0571], ["Ga", 0.833, 0.0011, 0.0563], ["Ga", 0.6675, 0.1653, 0.0582], ["Ga", 0.8347, 0.502, 0.0582], ["Ga", 0.0007, 0.8332, 0.0577], ["Ga", 0.9995, 0.334, 0.0567], ["N", 0.0, 0.5, 0.0717], ["N", 0.1667, 0.8333, 0.0717], ["N", 0.0, 0.0, 0.0717], ["N", 0.1667, 0.3333, 0.0717], ["N", 0.3333, 0.6667, 0.0717], ["N", 0.3333, 0.1667, 0.0717], ["N", 0.5, 0.5, 0.0717], ["N", 0.6667, 0.8333, 0.0717], ["N", 0.5, 0.0, 0.0717], ["N", 0.6667, 0.3333, 0.0717], ["N", 0.8333, 0.6667, 0.0717], ["N", 0.8333, 0.1667, 0.0717], ["Ga", 0.0, 0.5, 0.115], ["Ga", 0.1667, 0.8333, 0.115], ["Ga", 0.0, 0.0, 0.115], ["Ga", 0.1667, 0.3333, 0.115], ["Ga", 0.3333, 0.6667, 0.115], ["Ga", 0.3333, 0.1667, 0.115], ["Ga", 0.5, 0.5, 0.115], ["Ga", 0.6667, 0.8333, 0.115], ["Ga", 0.5, 0.0, 0.115], ["Ga", 0.6667, 0.3333, 0.115], ["Ga", 0.8333, 0.6667, 0.115], ["Ga", 0.8333, 0.1667, 0.115], ["N", 0.1667, 0.6667, 0.1292], ["N", 0.3333, 1.0, 0.1292], ["N", 0.1667, 0.1667, 0.1292], ["N", 0.3333, 0.5, 0.1292], ["N", 0.5, 0.8333, 0.1292], ["N", 0.5, 0.3333, 0.1292], ["N", 0.6667, 0.6667, 0.1292], ["N", 0.8333, 1.0, 0.1292], ["N", 0.6667, 0.1667, 0.1292], ["N", 0.8333, 0.5, 0.1292], ["N", 0.0, 0.8333, 0.1292], ["N", 1.0, 0.3333, 0.1292], ["Ga", 0.1667, 0.6667, 0.1725], ["Ga", 0.3333, 1.0, 0.1725], ["Ga", 0.1667, 0.1667, 0.1725], ["Ga", 0.3333, 0.5, 0.1725], ["Ga", 0.5, 0.8333, 0.1725], ["Ga", 0.5, 0.3333, 0.1725], ["Ga", 0.6667, 0.6667, 0.1725], ["Ga", 0.8333, 1.0, 0.1725], ["Ga", 0.6667, 0.1667, 0.1725], ["Ga", 0.8333, 0.5, 0.1725], ["Ga", 0.0, 0.8333, 0.1725], ["Ga", 1.0, 0.3333, 0.1725], ["N", 0.0, 0.5, 0.1867], ["N", 0.1667, 0.8333, 0.1867], ["N", 0.0, 0.0, 0.1867], ["N", 0.1667, 0.3333, 0.1867], ["N", 0.3333, 0.6667, 0.1867], ["N", 0.3333, 0.1667, 0.1867], ["N", 0.5, 0.5, 0.1867], ["N", 0.6667, 0.8333, 0.1867], ["N", 0.5, 0.0, 0.1867], ["N", 0.6667, 0.3333, 0.1867], ["N", 0.8333, 0.6667, 0.1867], ["N", 0.8333, 0.1667, 0.1867], ["Ga", 0.0, 0.5, 0.23], ["Ga", 0.1667, 0.8333, 0.23], ["Ga", 0.0, 0.0, 0.23], ["Ga", 0.1667, 0.3333, 0.23], ["Ga", 0.3333, 0.6667, 0.23], ["Ga", 0.3333, 0.1667, 0.23], ["Ga", 0.5, 0.5, 0.23], ["Ga", 0.6667, 0.8333, 0.23], ["Ga", 0.5, 0.0, 0.23], ["Ga", 0.6667, 0.3333, 0.23], ["Ga", 0.8333, 0.6667, 0.23], ["Ga", 0.8333, 0.1667, 0.23], ["N", 0.1667, 0.6667, 0.2442], ["N", 0.3333, 1.0, 0.2442], ["N", 0.1667, 0.1667, 0.2442], ["N", 0.3333, 0.5, 0.2442], ["N", 0.5, 0.8333, 0.2442], ["N", 0.5, 0.3333, 0.2442], ["N", 0.6667, 0.6667, 0.2442], ["N", 0.8333, 1.0, 0.2442], ["N", 0.6667, 0.1667, 0.2442], ["N", 0.8333, 0.5, 0.2442], ["N", 0.0, 0.8333, 0.2442], ["N", 1.0, 0.3333, 0.2442], ["H", 0.3333, 1.0, 0.2667], ["H", 0.1667, 0.1667, 0.2667], ["H", 0.3333, 0.5, 0.2667], ["H", 0.5, 0.8333, 0.2667], ["H", 0.6667, 0.6667, 0.2667], ["H", 0.6667, 0.1667, 0.2667], ["H", 0.8333, 0.5, 0.2667], ["H", 0.0, 0.8333, 0.2667], ["H", 1.0, 0.3333, 0.2667], ["O", 0.3958, 0.3812, 0.8043], ["O", 0.332, 0.6821, 0.9622], ["O", 0.4156, 0.802, 0.85], ["Ta", 0.2235, 0.7334, 0.8537], ["Al", 0.5964, 0.8678, 0.8542], ["Ta", 0.546, 0.5606, 0.8269], ["O", 0.8539, 0.7004, 0.6595], ["O", 0.9529, 0.0495, 0.756], ["Al", 0.9999, 0.653, 0.7454], ["O", 0.1674, 0.3625, 0.6583], ["O", 0.002, 0.9734, 0.8597], ["O", 0.1931, 0.5516, 0.8704], ["Al", 0.5273, 0.7432, 0.7643], ["Al", 0.7039, 0.5289, 0.8963], ["O", 0.1747, 0.7344, 0.8131], ["O", 0.175, 0.8071, 0.7642], ["O", 0.9948, 0.5629, 0.6601], ["Al", 0.0677, 0.0752, 0.8256], ["O", 0.9427, 0.7739, 0.7639], ["O", 0.021, 0.9856, 0.9603], ["O", 0.3939, 0.8929, 0.9161], ["O", 0.9755, 0.8099, 0.9099], ["O", 0.6845, 0.416, 0.6556], ["O", 0.6445, 0.6926, 0.7502], ["Al", 0.3014, 0.4757, 0.8871], ["O", 0.9864, 0.2776, 0.7211], ["O", 0.8584, 0.5284, 0.9099], ["Al", 0.119, 0.7132, 0.6814], ["Al", 0.2313, 0.3722, 0.8004], ["Al", 0.8436, 0.2312, 0.6989], ["O", 0.6867, 0.0754, 0.71], ["O", 0.5296, 0.7727, 0.7142], ["O", 0.3359, 0.1151, 0.7643], ["Ta", 0.5825, 0.992, 0.9219], ["O", 0.4147, 0.427, 0.9089], ["O", 0.1326, 0.296, 0.9595], ["Al", 0.4507, 0.3324, 0.9359], ["Al", 0.106, 0.9392, 0.8851], ["Al", 0.3659, 0.2772, 0.7697], ["O", 0.8285, 0.5094, 0.7514], ["O", 0.5841, 0.9909, 0.9634], ["O", 0.2072, 0.0696, 0.9092], ["Al", 0.0011, 0.6776, 0.9363], ["Ta", 0.8468, 0.8469, 0.9349], ["Al", 0.86, 0.8531, 0.6722], ["O", 0.3924, 0.637, 0.9103], ["O", 0.3059, 0.183, 0.6631], ["O", 0.404, 0.5034, 0.8542], ["O", 0.6762, 0.5411, 0.7995], ["O", 0.3957, 0.966, 0.7216], ["O", 0.1448, 0.3147, 0.8982], ["O", 0.4942, 0.9609, 0.6607], ["O", 0.0136, 0.0006, 0.6612], ["Ta", 0.2952, 0.3624, 0.6834], ["Ta", 0.0114, 0.233, 0.9276], ["O", 0.1585, 0.8445, 0.9571], ["O", 0.6414, 0.9168, 0.8915], ["Al", 0.5101, 0.5949, 0.9283], ["O", 0.6877, 0.8136, 0.9576], ["O", 0.1684, 0.4938, 0.8026], ["O", 0.1263, 0.651, 0.9143], ["O", 0.803, 0.3675, 0.7021], ["Ta", 0.8066, 0.5188, 0.6858], ["Ta", 0.9737, 0.3684, 0.818], ["O", 0.6866, 0.6702, 0.9124], ["Al", 0.8559, 0.839, 0.8397], ["Ta", 0.5162, 0.9315, 0.7003], ["Ta", 0.6829, 0.5397, 0.7573], ["Al", 0.0771, 0.21, 0.7373], ["O", 0.095, 0.2454, 0.8223], ["O", 0.0037, 0.6095, 0.8602], ["O", 0.7045, 0.5329, 0.8567], ["O", 0.5156, 0.3849, 0.7493], ["O", 0.8974, 0.0327, 0.9196], ["O", 0.9271, 0.7448, 0.8234], ["Al", 0.0751, 0.8311, 0.7967], ["Ta", 0.7801, 0.3514, 0.9352], ["O", 0.3507, 0.6827, 0.7588], ["O", 0.8681, 0.7057, 0.9591], ["O", 0.1787, 0.191, 0.7073], ["O", 0.6889, 0.5747, 0.7083], ["O", 0.9475, 0.5146, 0.9598], ["Al", 0.8617, 0.5736, 0.8362], ["O", 0.6758, 0.7576, 0.8469], ["O", 0.2087, 0.8809, 0.8675], ["O", 0.9861, 0.6743, 0.7075], ["O", 0.3013, 0.4799, 0.7134], ["O", 0.6655, 0.1782, 0.912], ["O", 0.4597, 0.4789, 0.6618], ["O", 0.8525, 0.2223, 0.9569], ["O", 0.6341, 0.9247, 0.7674], ["Al", 0.1892, 0.0163, 0.945], ["O", 0.6588, 0.3128, 0.9663], ["O", 0.1735, 0.8772, 0.6637], ["O", 0.8409, 0.8541, 0.7104], ["O", 0.8601, 0.2242, 0.7906], ["O", 0.2584, 0.7021, 0.6954], ["Al", 0.2059, 0.6573, 0.7803], ["O", 0.5098, 0.6669, 0.8009], ["Ta", 0.7843, 0.0306, 0.7912], ["Al", 0.964, 0.9094, 0.7395], ["Al", 0.0192, 0.4989, 0.887], ["O", 0.8522, 0.1978, 0.6619], ["O", 0.6103, 0.3732, 0.9174], ["Al", 0.2694, 0.9695, 0.7436], ["O", 0.9483, 0.3584, 0.9132], ["O", 0.691, 0.8203, 0.664], ["O", 0.6843, 0.9962, 0.8262], ["O", 0.3411, 0.1769, 0.9588], ["O", 0.9315, 0.3451, 0.8566], ["O", 0.8908, 0.9616, 0.8109], ["O", 0.8987, 0.4798, 0.8094], ["Al", 0.6581, 0.7239, 0.7099], ["Al", 0.2977, 0.713, 0.9274], ["O", 0.1517, 0.0029, 0.8079], ["Al", 0.2479, 0.5976, 0.7253], ["Al", 0.1671, 0.0391, 0.6836], ["O", 0.0987, 0.5638, 0.7488], ["O", 0.5001, 0.4888, 0.9598], ["O", 0.1273, 0.9529, 0.7201], ["O", 0.214, 0.2997, 0.7645]]}, "structure_after_r2scan": {"lattice_angstrom": [[9.567, 5.524, 0.0], [-9.567, 5.524, 0.0], [0.0, 0.0, 45.17]], "sites_fractional": [["Ga", 0.9957, 0.5008, 0.6209], ["Ga", 0.167, 0.8399, 0.6228], ["Ga", 0.0015, 0.0022, 0.621], ["Ga", 0.1613, 0.3334, 0.6188], ["Ga", 0.3352, 0.6681, 0.6147], ["Ga", 0.3327, 0.1674, 0.6222], ["Ga", 0.4994, 0.4959, 0.6225], ["Ga", 0.6697, 0.8334, 0.6218], ["Ga", 0.4999, 0.9964, 0.6223], ["Ga", 0.6652, 0.3338, 0.6187], ["Ga", 0.8319, 0.6637, 0.6202], ["Ga", 0.8338, 0.168, 0.6234], ["N", 0.1682, 0.6713, 0.6081], ["N", 0.335, 0.0014, 0.608], ["N", 0.1661, 0.1675, 0.6067], ["N", 0.3335, 0.5002, 0.6066], ["N", 0.5036, 0.8329, 0.6063], ["N", 0.4956, 0.3306, 0.6064], ["N", 0.6628, 0.6625, 0.6071], ["N", 0.8354, 0.0022, 0.6071], ["N", 0.6641, 0.164, 0.6078], ["N", 0.8331, 0.5008, 0.605], ["N", 0.0005, 0.8338, 0.6067], ["N", 0.9977, 0.3372, 0.6064], ["Ga", 0.1652, 0.6675, 0.5636], ["Ga", 0.3338, 0.0006, 0.5645], ["Ga", 0.1665, 0.1659, 0.5637], ["Ga", 0.334, 0.4989, 0.5631], ["Ga", 0.5025, 0.835, 0.5631], ["Ga", 0.4989, 0.3328, 0.5637], ["Ga", 0.6659, 0.6659, 0.5641], ["Ga", 0.8341, 0.0009, 0.5642], ["Ga", 0.6667, 0.1661, 0.5644], ["Ga", 0.8333, 0.5005, 0.5629], ["Ga", 1.0, 0.8335, 0.5639], ["Ga", 0.9986, 0.3334, 0.5637], ["N", 0.0, 0.5, 0.5495], ["N", 0.1667, 0.8333, 0.5495], ["N", 0.0, 0.0, 0.5495], ["N", 0.1667, 0.3333, 0.5495], ["N", 0.3333, 0.6667, 0.5495], ["N", 0.3333, 0.1667, 0.5495], ["N", 0.5, 0.5, 0.5495], ["N", 0.6667, 0.8333, 0.5495], ["N", 0.5, 0.0, 0.5495], ["N", 0.6667, 0.3333, 0.5495], ["N", 0.8333, 0.6667, 0.5495], ["N", 0.8333, 0.1667, 0.5495], ["Ga", 0.0, 0.5, 0.5062], ["Ga", 0.1667, 0.8333, 0.5062], ["Ga", 0.0, 0.0, 0.5062], ["Ga", 0.1667, 0.3333, 0.5062], ["Ga", 0.3333, 0.6667, 0.5062], ["Ga", 0.3333, 0.1667, 0.5062], ["Ga", 0.5, 0.5, 0.5062], ["Ga", 0.6667, 0.8333, 0.5062], ["Ga", 0.5, 0.0, 0.5062], ["Ga", 0.6667, 0.3333, 0.5062], ["Ga", 0.8333, 0.6667, 0.5062], ["Ga", 0.8333, 0.1667, 0.5062], ["N", 0.1667, 0.6667, 0.492], ["N", 0.3333, 1.0, 0.492], ["N", 0.1667, 0.1667, 0.492], ["N", 0.3333, 0.5, 0.492], ["N", 0.5, 0.8333, 0.492], ["N", 0.5, 0.3333, 0.492], ["N", 0.6667, 0.6667, 0.492], ["N", 0.8333, 1.0, 0.492], ["N", 0.6667, 0.1667, 0.492], ["N", 0.8333, 0.5, 0.492], ["N", 0.0, 0.8333, 0.492], ["N", 1.0, 0.3333, 0.492], ["Ga", 0.1667, 0.6667, 0.4487], ["Ga", 0.3333, 1.0, 0.4487], ["Ga", 0.1667, 0.1667, 0.4487], ["Ga", 0.3333, 0.5, 0.4487], ["Ga", 0.5, 0.8333, 0.4487], ["Ga", 0.5, 0.3333, 0.4487], ["Ga", 0.6667, 0.6667, 0.4487], ["Ga", 0.8333, 1.0, 0.4487], ["Ga", 0.6667, 0.1667, 0.4487], ["Ga", 0.8333, 0.5, 0.4487], ["Ga", 0.0, 0.8333, 0.4487], ["Ga", 1.0, 0.3333, 0.4487], ["N", 0.0, 0.5, 0.4345], ["N", 0.1667, 0.8333, 0.4345], ["N", 0.0, 0.0, 0.4345], ["N", 0.1667, 0.3333, 0.4345], ["N", 0.3333, 0.6667, 0.4345], ["N", 0.3333, 0.1667, 0.4345], ["N", 0.5, 0.5, 0.4345], ["N", 0.6667, 0.8333, 0.4345], ["N", 0.5, 0.0, 0.4345], ["N", 0.6667, 0.3333, 0.4345], ["N", 0.8333, 0.6667, 0.4345], ["N", 0.8333, 0.1667, 0.4345], ["Ga", 0.0, 0.5, 0.3912], ["Ga", 0.1667, 0.8333, 0.3912], ["Ga", 0.0, 0.0, 0.3912], ["Ga", 0.1667, 0.3333, 0.3912], ["Ga", 0.3333, 0.6667, 0.3912], ["Ga", 0.3333, 0.1667, 0.3912], ["Ga", 0.5, 0.5, 0.3912], ["Ga", 0.6667, 0.8333, 0.3912], ["Ga", 0.5, 0.0, 0.3912], ["Ga", 0.6667, 0.3333, 0.3912], ["Ga", 0.8333, 0.6667, 0.3912], ["Ga", 0.8333, 0.1667, 0.3912], ["N", 0.1667, 0.6667, 0.377], ["N", 0.3333, 1.0, 0.377], ["N", 0.1667, 0.1667, 0.377], ["N", 0.3333, 0.5, 0.377], ["N", 0.5, 0.8333, 0.377], ["N", 0.5, 0.3333, 0.377], ["N", 0.6667, 0.6667, 0.377], ["N", 0.8333, 1.0, 0.377], ["N", 0.6667, 0.1667, 0.377], ["N", 0.8333, 0.5, 0.377], ["N", 0.0, 0.8333, 0.377], ["N", 1.0, 0.3333, 0.377], ["H", 0.3333, 1.0, 0.3544], ["H", 0.1667, 0.1667, 0.3544], ["H", 0.3333, 0.5, 0.3544], ["H", 0.5, 0.8333, 0.3544], ["H", 0.6667, 0.6667, 0.3544], ["H", 0.6667, 0.1667, 0.3544], ["H", 0.8333, 0.5, 0.3544], ["H", 0.0, 0.8333, 0.3544], ["H", 1.0, 0.3333, 0.3544], ["Ga", 0.9961, 0.5016, 0.9985], ["Ga", 0.1667, 0.8299, 0.9982], ["Ga", 0.0046, 0.9989, 0.9998], ["Ga", 0.164, 0.3308, 0.0009], ["Ga", 0.3297, 0.6612, 0.0002], ["Ga", 0.3393, 0.1689, 0.001], ["Ga", 0.5029, 0.5014, 0.0018], ["Ga", 0.6589, 0.8399, 0.9953], ["Ga", 0.514, 0.9997, 0.0006], ["Ga", 0.6676, 0.3347, 0.006], ["Ga", 0.8326, 0.6709, 0.0032], ["Ga", 0.8279, 0.168, 0.9982], ["N", 0.164, 0.6653, 0.0134], ["N", 0.3393, 0.9981, 0.0118], ["N", 0.1695, 0.1651, 0.0142], ["N", 0.3317, 0.4949, 0.0144], ["N", 0.4955, 0.8263, 0.015], ["N", 0.499, 0.3335, 0.0161], ["N", 0.6656, 0.6745, 0.014], ["N", 0.8353, 0.0008, 0.0111], ["N", 0.6695, 0.1683, 0.0167], ["N", 0.8343, 0.5052, 0.0157], ["N", 0.0055, 0.8353, 0.015], ["N", 0.9991, 0.3362, 0.0139], ["Ga", 0.166, 0.6665, 0.0568], ["Ga", 0.3342, 0.999, 0.0565], ["Ga", 0.1668, 0.1665, 0.0574], ["Ga", 0.3327, 0.4993, 0.0574], ["Ga", 0.5, 0.8318, 0.0574], ["Ga", 0.499, 0.3333, 0.0587], ["Ga", 0.6662, 0.6688, 0.0571], ["Ga", 0.8328, 0.9996, 0.0559], ["Ga", 0.6674, 0.1659, 0.0587], ["Ga", 0.835, 0.5015, 0.0583], ["Ga", 0.0017, 0.8343, 0.0577], ["Ga", 0.9996, 0.3341, 0.0569], ["N", 0.0, 0.5, 0.0717], ["N", 0.1667, 0.8333, 0.0717], ["N", 0.0, 0.0, 0.0717], ["N", 0.1667, 0.3333, 0.0717], ["N", 0.3333, 0.6667, 0.0717], ["N", 0.3333, 0.1667, 0.0717], ["N", 0.5, 0.5, 0.0717], ["N", 0.6667, 0.8333, 0.0717], ["N", 0.5, 0.0, 0.0717], ["N", 0.6667, 0.3333, 0.0717], ["N", 0.8333, 0.6667, 0.0717], ["N", 0.8333, 0.1667, 0.0717], ["Ga", 0.0, 0.5, 0.115], ["Ga", 0.1667, 0.8333, 0.115], ["Ga", 0.0, 0.0, 0.115], ["Ga", 0.1667, 0.3333, 0.115], ["Ga", 0.3333, 0.6667, 0.115], ["Ga", 0.3333, 0.1667, 0.115], ["Ga", 0.5, 0.5, 0.115], ["Ga", 0.6667, 0.8333, 0.115], ["Ga", 0.5, 0.0, 0.115], ["Ga", 0.6667, 0.3333, 0.115], ["Ga", 0.8333, 0.6667, 0.115], ["Ga", 0.8333, 0.1667, 0.115], ["N", 0.1667, 0.6667, 0.1292], ["N", 0.3333, 1.0, 0.1292], ["N", 0.1667, 0.1667, 0.1292], ["N", 0.3333, 0.5, 0.1292], ["N", 0.5, 0.8333, 0.1292], ["N", 0.5, 0.3333, 0.1292], ["N", 0.6667, 0.6667, 0.1292], ["N", 0.8333, 1.0, 0.1292], ["N", 0.6667, 0.1667, 0.1292], ["N", 0.8333, 0.5, 0.1292], ["N", 0.0, 0.8333, 0.1292], ["N", 1.0, 0.3333, 0.1292], ["Ga", 0.1667, 0.6667, 0.1725], ["Ga", 0.3333, 1.0, 0.1725], ["Ga", 0.1667, 0.1667, 0.1725], ["Ga", 0.3333, 0.5, 0.1725], ["Ga", 0.5, 0.8333, 0.1725], ["Ga", 0.5, 0.3333, 0.1725], ["Ga", 0.6667, 0.6667, 0.1725], ["Ga", 0.8333, 1.0, 0.1725], ["Ga", 0.6667, 0.1667, 0.1725], ["Ga", 0.8333, 0.5, 0.1725], ["Ga", 0.0, 0.8333, 0.1725], ["Ga", 1.0, 0.3333, 0.1725], ["N", 0.0, 0.5, 0.1867], ["N", 0.1667, 0.8333, 0.1867], ["N", 0.0, 0.0, 0.1867], ["N", 0.1667, 0.3333, 0.1867], ["N", 0.3333, 0.6667, 0.1867], ["N", 0.3333, 0.1667, 0.1867], ["N", 0.5, 0.5, 0.1867], ["N", 0.6667, 0.8333, 0.1867], ["N", 0.5, 0.0, 0.1867], ["N", 0.6667, 0.3333, 0.1867], ["N", 0.8333, 0.6667, 0.1867], ["N", 0.8333, 0.1667, 0.1867], ["Ga", 0.0, 0.5, 0.23], ["Ga", 0.1667, 0.8333, 0.23], ["Ga", 0.0, 0.0, 0.23], ["Ga", 0.1667, 0.3333, 0.23], ["Ga", 0.3333, 0.6667, 0.23], ["Ga", 0.3333, 0.1667, 0.23], ["Ga", 0.5, 0.5, 0.23], ["Ga", 0.6667, 0.8333, 0.23], ["Ga", 0.5, 0.0, 0.23], ["Ga", 0.6667, 0.3333, 0.23], ["Ga", 0.8333, 0.6667, 0.23], ["Ga", 0.8333, 0.1667, 0.23], ["N", 0.1667, 0.6667, 0.2442], ["N", 0.3333, 1.0, 0.2442], ["N", 0.1667, 0.1667, 0.2442], ["N", 0.3333, 0.5, 0.2442], ["N", 0.5, 0.8333, 0.2442], ["N", 0.5, 0.3333, 0.2442], ["N", 0.6667, 0.6667, 0.2442], ["N", 0.8333, 1.0, 0.2442], ["N", 0.6667, 0.1667, 0.2442], ["N", 0.8333, 0.5, 0.2442], ["N", 0.0, 0.8333, 0.2442], ["N", 1.0, 0.3333, 0.2442], ["H", 0.3333, 1.0, 0.2667], ["H", 0.1667, 0.1667, 0.2667], ["H", 0.3333, 0.5, 0.2667], ["H", 0.5, 0.8333, 0.2667], ["H", 0.6667, 0.6667, 0.2667], ["H", 0.6667, 0.1667, 0.2667], ["H", 0.8333, 0.5, 0.2667], ["H", 0.0, 0.8333, 0.2667], ["H", 1.0, 0.3333, 0.2667], ["O", 0.3869, 0.3409, 0.8049], ["O", 0.3339, 0.6432, 0.961], ["O", 0.4047, 0.7764, 0.8538], ["Ta", 0.2106, 0.6948, 0.8583], ["Al", 0.5872, 0.835, 0.8539], ["Ta", 0.538, 0.518, 0.8288], ["O", 0.8311, 0.678, 0.6609], ["O", 0.9517, 0.0127, 0.7559], ["Al", 0.9951, 0.6173, 0.7461], ["O", 0.1629, 0.3398, 0.6593], ["O", 0.9844, 0.9385, 0.8589], ["O", 0.2079, 0.513, 0.8678], ["Al", 0.5128, 0.6953, 0.7702], ["Al", 0.7031, 0.5138, 0.8968], ["O", 0.1642, 0.6867, 0.8154], ["O", 0.1696, 0.7688, 0.7658], ["O", 0.9868, 0.5485, 0.6596], ["Al", 0.0516, 0.0292, 0.8234], ["O", 0.9364, 0.7361, 0.7647], ["O", 0.026, 0.9874, 0.9583], ["O", 0.4411, 0.8904, 0.9251], ["O", 0.9727, 0.798, 0.9108], ["O", 0.6789, 0.3846, 0.6571], ["O", 0.617, 0.6364, 0.7536], ["Al", 0.3101, 0.4522, 0.8897], ["O", 0.9802, 0.2398, 0.7215], ["O", 0.8586, 0.5321, 0.913], ["Al", 0.1152, 0.6908, 0.682], ["Al", 0.2226, 0.3294, 0.7988], ["Al", 0.8412, 0.2064, 0.6992], ["O", 0.6844, 0.0483, 0.7096], ["O", 0.5276, 0.7349, 0.7098], ["O", 0.333, 0.0709, 0.7654], ["Ta", 0.632, 0.9775, 0.9255], ["O", 0.4065, 0.4109, 0.9154], ["O", 0.1362, 0.2914, 0.9604], ["Al", 0.4666, 0.3272, 0.9389], ["Al", 0.0988, 0.9195, 0.8839], ["Al", 0.3617, 0.2323, 0.7708], ["O", 0.8298, 0.4719, 0.7551], ["O", 0.6339, 0.9983, 0.9701], ["O", 0.2043, 0.0515, 0.9071], ["Al", 0.0282, 0.6689, 0.9311], ["Ta", 0.8389, 0.8253, 0.9347], ["Al", 0.8439, 0.8365, 0.6733], ["O", 0.4058, 0.6271, 0.9079], ["O", 0.3011, 0.1599, 0.6628], ["O", 0.4095, 0.4486, 0.8586], ["O", 0.667, 0.5059, 0.8009], ["O", 0.393, 0.9185, 0.7226], ["O", 0.1288, 0.3009, 0.8987], ["O", 0.4827, 0.9386, 0.6608], ["O", 0.0062, 0.9771, 0.6626], ["Ta", 0.2914, 0.3352, 0.6832], ["Ta", 0.0031, 0.2236, 0.9316], ["O", 0.1555, 0.835, 0.9561], ["O", 0.6512, 0.9055, 0.8888], ["Al", 0.5159, 0.5949, 0.9321], ["O", 0.6482, 0.7879, 0.9507], ["O", 0.1528, 0.4457, 0.8002], ["O", 0.1679, 0.6724, 0.9094], ["O", 0.809, 0.3488, 0.7034], ["Ta", 0.8054, 0.4936, 0.6858], ["Ta", 0.9577, 0.3176, 0.8132], ["O", 0.6864, 0.6534, 0.9119], ["Al", 0.844, 0.7925, 0.8394], ["Ta", 0.5188, 0.899, 0.6989], ["Ta", 0.6782, 0.4941, 0.7589], ["Al", 0.074, 0.1739, 0.7368], ["O", 0.0801, 0.1969, 0.8179], ["O", 0.9968, 0.5347, 0.8623], ["O", 0.7069, 0.504, 0.8579], ["O", 0.517, 0.3337, 0.7516], ["O", 0.8604, 0.0222, 0.9271], ["O", 0.9259, 0.7005, 0.8262], ["Al", 0.073, 0.7888, 0.7989], ["Ta", 0.7859, 0.3515, 0.9347], ["O", 0.3457, 0.6481, 0.7594], ["O", 0.8445, 0.7128, 0.9631], ["O", 0.1766, 0.1604, 0.707], ["O", 0.6878, 0.5395, 0.712], ["O", 0.9659, 0.5251, 0.9587], ["Al", 0.8626, 0.5297, 0.8394], ["O", 0.6646, 0.7183, 0.8474], ["O", 0.1798, 0.8415, 0.8656], ["O", 0.9822, 0.6471, 0.7085], ["O", 0.2975, 0.4468, 0.7147], ["O", 0.6849, 0.1616, 0.9167], ["O", 0.4556, 0.4578, 0.662], ["O", 0.871, 0.2441, 0.9594], ["O", 0.6285, 0.8743, 0.7657], ["Al", 0.1905, 0.0097, 0.9436], ["O", 0.6664, 0.322, 0.9661], ["O", 0.1681, 0.8553, 0.6644], ["O", 0.8274, 0.8177, 0.7121], ["O", 0.845, 0.1785, 0.7859], ["O", 0.2475, 0.6646, 0.6946], ["Al", 0.1991, 0.6195, 0.7811], ["O", 0.4828, 0.6227, 0.8059], ["Ta", 0.778, 0.9849, 0.7889], ["Al", 0.9611, 0.8709, 0.7397], ["Al", 0.0317, 0.4002, 0.8779], ["O", 0.8522, 0.1868, 0.6617], ["O", 0.61, 0.3526, 0.9154], ["Al", 0.267, 0.9287, 0.7439], ["O", 0.9489, 0.352, 0.9126], ["O", 0.6957, 0.8375, 0.6614], ["O", 0.6742, 0.9511, 0.8235], ["O", 0.3439, 0.167, 0.9587], ["O", 0.9279, 0.2673, 0.852], ["O", 0.8761, 0.9071, 0.8091], ["O", 0.8742, 0.4241, 0.8116], ["Al", 0.6493, 0.6811, 0.7155], ["Al", 0.3252, 0.709, 0.927], ["O", 0.1441, 0.9608, 0.8087], ["Al", 0.2454, 0.5673, 0.7251], ["Al", 0.1629, 0.012, 0.6838], ["O", 0.0956, 0.5305, 0.7486], ["O", 0.5224, 0.4855, 0.9619], ["O", 0.1259, 0.9205, 0.7206], ["O", 0.2137, 0.2585, 0.7635]]}, "definitions": "The barrier for holes is the channel's valence edge less the insulator's, and that for electrons is the insulator's conduction edge less the channel's. By our own rule, the glass's valence edge passes over one filled level for every 20 anions, which in oxides usually puts it 0.2 to 0.7 eV under the highest, and with nitrogen can put it further. Its conduction edge passes over up to as many empty levels that are spread over fewer than ten atoms.", "run_times": ["r²SCAN and HSE06 on the channel's crystal (4 atoms): 11 s on 16 vCPUs (Intel Xeon).", "melt, quench and vibrations of the glass with PET-MAD, 6 runs (112 atoms): 2,034 to 2,178 s each on 4 vCPUs (AMD EPYC).", "r²SCAN relaxation of the glass in the DFT code, 6 runs (112 atoms): 104 to 454 s each on 16 vCPUs (AMD EPYC, Intel Xeon).", "levels of the glass in the DFT code, once with HSE06 and twice with dielectric-dependent PBE0, 6 runs (112 atoms): 170 to 621 s each on 16 vCPUs (AMD EPYC, Intel Xeon).", "melt and quench of the insulator on the channel with PET-MAD, 10 runs (289 atoms): 720 to 1,688 s each on 16 vCPUs (AMD EPYC, Intel Xeon).", "r²SCAN relaxation of the stack in the DFT code, 10 runs (379 atoms): 298 to 665 s each on 16 vCPUs (AMD EPYC, Intel Xeon)."]}